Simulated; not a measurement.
{"fragment": "HCHO", "formula": "CH2O", "face": "CoSi₂(111)", "about": "Part of a network of reactions for the thermal atomic layer deposition of CoSi2 on itself. The slab was cut from the crystal at rev-vdW-DF2's lattice (a = 5.349 Å), and is 10.7 Å thick, with its lowest 50% of atoms held and Si outermost. In rev-vdW-DF2 it had the lowest surface energy of 18 endings of 9 low-index faces that aren't polar, each in its smallest cell, at chemical potentials midway between those of the film's equilibria with its two neighbouring solids. In rev-vdW-DF2's tests of this slab with Cl, CO and an adatom, a finer k-mesh than the energies' moved an energy of adsorption by up to 0.02 eV (1.6%), a wider cell (where the site was the same) by 0.01 eV (1.2%), and more held layers by 0.09 eV (7.5%), where the percentages are of those energies' mean size.", "method": "Plane-wave PAW DFT. rev-vdW-DF2 made the structures and vibrations, from starts that learned potentials proposed, and r²SCAN+rVV10, optB88-vdW and RPBE are single points on those structures. optB88-vdW is close kin to rev-vdW-DF2, so their agreement shows little, and RPBE has no dispersion, so it binds large fragments too weakly. A star marks what is adsorbed. Each fragment is alone in its cell on a clean face, where a film that grows is crowded and rough. Energies are electronic, with no zero-point energy unless they say so. The slab is Co36Si72, with its lowest 54 atoms held, in a cell of 1.12 nm² by 27.5 Å, with a dipole correction. Its k-mesh is 2×2 shifted for structures and 3×3 shifted for energies, which are extrapolated from a Gaussian smearing of 0.2 eV. Each energy had a search for lower electronic states. rev-vdW-DF2's also tested for a magnet, and the other methods have spin only where it found one. Free molecules and solids were relaxed in rev-vdW-DF2 too, in cells and meshes of their own, and each method has one cutoff for them and the slab. Atoms count as bonded within 1.22 times the sum of their covalent radii plus 0.1 Å, and hollows of different stacking aren't told apart. Wavenumbers are with the slab held still, so by the reduced mass the stretch of a bond to one of its atoms is too low, by up to about half where that atom is much the lighter.", "search": "The learned potential PET-MAD relaxed 40 starts, which were made by docking it at random sites. It then tried 16 changes to the lowest. Another learned potential relaxed 96 more starts. DFT relaxed 4 of the proposed structures.", "known_errors": ["Against 9 binding energies of H, O and small molecules on Ru, Rh and Ir, derived from measurements, the mean absolute error was 0.33 eV (29% of the mean size) in rev-vdW-DF2, 0.49 (43%) in r²SCAN+rVV10, 0.33 (29%) in optB88-vdW and 0.29 (25%) in RPBE. In rev-vdW-DF2, all of them were too strong. RPBE's error is mostly that of NH₃ and two alkanes, which it binds too weakly or not at all. In rev-vdW-DF2, 7 differences between them of over 0.2 eV (0.61 on average) were 25% off, and 100% had the right sign. So rev-vdW-DF2 missed our pass mark (0.2 eV and 25%, with differences under 50% off and 85% right in sign). Trends between faces are barely tested. No measured case had a halogen, a precursor or a large ligand, or was on Mo or a compound.", "A random 75 early fragments were searched again, about three times as hard and from another seed. In rev-vdW-DF2 that found a state over 0.1 eV lower (3% of a mean formation energy) in 6 of them, by at most 0.8 eV. The larger ones among them had had about 50 to 65 starts on PET-MAD, where later ones have 112."], "adsorption_energy_eV": {"reaction": "HCHO(g) → HCHO*", "rev-vdW-DF2": -1.22, "r²SCAN+rVV10": -1.49, "optB88-vdW": -1.23, "RPBE": -0.52, "range": "0.97 eV, 87% of their mean size (0.27 eV without RPBE)", "signs": "agree"}, "formation_energy_eV": {"reaction": "CH4(g) + H2O(g) → HCHO* + 2 H2(g)", "rev-vdW-DF2": 1.11, "r²SCAN+rVV10": 1.12, "optB88-vdW": 1.03, "RPBE": 1.85, "range": "0.82 eV, 64% of their mean size (0.09 eV without RPBE)", "signs": "agree"}, "desorption": {"about": "Whole, by detailed balance with an ideal gas, assuming that every collision sticks with no barrier, on 15 sites a nm². It may react sooner. The adsorbate's atoms vibrate harmonically on a rigid slab, with imaginary modes and those under 50 cm⁻¹ raised to that, which understates the entropy of what is loosely bound.", "°C": [200, 300, 400], "rev-vdW-DF2_zero_point_change_on_adsorbing_eV": 0.1, "free_energy_of_adsorption_at_10_Pa_eV": {"rev-vdW-DF2": [0.11, 0.38, 0.64], "r²SCAN+rVV10": [-0.15, 0.12, 0.38], "optB88-vdW": [0.11, 0.37, 0.63]}, "log10_rate_constant_per_s": {"rev-vdW-DF2": [5.4, 7.5, 8.9], "r²SCAN+rVV10": [2.6, 5.1, 6.9], "optB88-vdW": [5.3, 7.4, 8.8], "range": [2.8, 2.4, 2.0]}, "unbound_at_this_structure_or_too_weakly_bound_for_a_rate_in": ["RPBE"]}, "in_rev-vdW-DF2": {"bonded": "C to 1 Si; O to 1 Co and 1 Si", "bonds_to_the_slab_Å": {"C1–Si(s)": [1.99], "O4–Si(s)": [1.76], "O4–Co(s)": [2.05]}, "own_bonds_Å": {"C1–H2": 1.1, "C1–H3": 1.1, "C1–O4": 1.47}, "bader_charge_e": -1.29, "bader_charges_e": {"C1": -0.14, "H2": 0.04, "H3": 0.05, "O4": -1.25}, "work_function_eV": {"clean": 5.15, "with_it": 4.82}, "d_band_centre_of_the_bonded_atoms_when_clean_eV": -1.26, "largest_move_of_a_slab_atom_Å": 0.16, "wavenumbers_cm-1": "157 245 305 424 481 682 832 1164 1181 1386 2935 3006", "poses_and_their_eV_above_it_on_the_structures_mesh": [["C to 1 Si; O to 1 Co and 1 Si", 0.0], ["C to 1 Co and 1 Si; O to 1 Si", 0.07], ["C to 1 Si; O to 1 Si", 0.27]], "structure_Å": "C1 0.00 0.00 1.64; H2 0.78 0.64 2.09; H3 -0.42 -0.67 2.41; O4 -1.11 0.83 1.16; Si(s) 0.73 -1.01 0.09; Co(s) -1.28 -0.01 -0.70; Si(s) -1.13 2.26 0.14"}, "run_times": ["a search for a fragment's poses with the learned potential PET-MAD (112 atoms): 389 s on 16 vCPUs (AMD EPYC).", "relaxations with a learned potential, and not DFT (112 atoms): 16 s on one shared H100.", "rev-vdW-DF2 relaxation of a slab, 5 runs (108 to 112 atoms): 32 to 190 s each on 16 vCPUs (AMD EPYC).", "rev-vdW-DF2 single point on a slab, with a search for lower electronic states, 4 runs (108 to 112 atoms): 19 to 458 s each on 16 vCPUs (AMD EPYC).", "r²SCAN+rVV10 single point on a slab, with a search for lower electronic states, 2 runs (108 to 112 atoms): 115 to 212 s each on 16 vCPUs (AMD EPYC).", "optB88-vdW single point on a slab, with a search for lower electronic states, 2 runs (108 to 112 atoms): 45 to 81 s each on 16 vCPUs (AMD EPYC).", "RPBE single point on a slab, with a search for lower electronic states, 2 runs (108 to 112 atoms): 34 to 63 s each on 16 vCPUs (AMD EPYC).", "rev-vdW-DF2 force constants of an adsorbate by finite differences in the DFT code (112 atoms): 584 s on 16 vCPUs (AMD EPYC)."]}